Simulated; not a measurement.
{"formula": "CuAu2InO6", "space_group": "C2/c", "property": "band gap", "method": {"name": "HSE06, without phonons or spin–orbit coupling, but for the values that name the coupling", "program": "dft", "known_error": "In our one test on a compound with trivalent Cu, Ag or Au, the mixed-valent AgO, HSE06's gap was a few tenths of an eV narrower than the measured one, though it often overstates other metals' gaps between d levels."}, "notes": ["If this gap lies between the filled and the empty d levels of Au and Cu, HSE06 may overstate it, since in pyrite it sets such levels over 1 eV farther apart than GW does (Zhang and Jiang, 2021, Front. Chem. 9, 747972).", "HSE06's band edges were sought on its k-mesh, at points where the ground state's bands lie at or near their edges, and where its own levels pointed to a narrower gap. So a place that symmetry doesn't fix is usually taken from those bands, and is only rough.", "The change that spin–orbit coupling makes to the gap is from HSE06 made self-consistent with it.", "Coordinates of k are in the reciprocal axes of the conventional cell.", "The remaining notes are on the crystal's structure and ground state.", "r²SCAN binds monovalent Cu in oxides too weakly against divalent Cu and the metal, by about 0.1 eV for each Cu atom in our test against measurement. So it makes Cu₂O unstable against CuO and Cu, though the real one is stable."], "values": {"band_gap_eV": 1.86, "gap_type": "indirect", "valence_top_at": "near k = (0, 0, 0.25)", "conduction_bottom_at": "zone-boundary point k = (0.5, 0.5, −0.5)", "least_direct_gap_eV": 2.1, "least_direct_gap_at": "near k = (0.18, 0.35, −0.27)", "band_gap_with_spin_orbit_eV": 1.83, "least_direct_gap_with_spin_orbit_eV": 2.04}, "structure": {"cell": {"a": 11.459, "b": 6.509, "c": 7.006, "beta": 103.86}, "sites": [["Cu", "4e", 0, 0.1214, 0.25], ["Au", "8f", 0.247, 0.3656, 0.2444], ["In", "4e", 0, 0.6305, 0.25], ["O", "8f", 0.069, 0.3309, 0.1358], ["O", "8f", 0.079, 0.0884, 0.6492], ["O", "8f", 0.195, 0.3876, 0.8587]], "relaxed_in": "r²SCAN+rVV10", "starting_structure": "a calculated one from the Alexandria database"}, "ground_state": {"method": "r²SCAN+rVV10", "program": "dft", "energy_above_hull_meV_per_atom": 44, "band_gap_eV": 0.73, "band_gap_with_spin_orbit_eV": 0.72, "magnetic_order": "none"}, "notes_on_the_results": {"notes": ["In hindsight, the test on AgO probably shows no error of HSE06's."]}, "run_times": {"this_property": ["HSE06 single point with band energies, 2 runs (20 atoms, bands at 4 k-points): 24 s (18 k-points) and 50 s (4×4×4 k-mesh) on 16 vCPUs (AMD EPYC).", "HSE06+SOC single point with band energies (20 atoms, 18 k-points, bands at 4 k-points): 95 s on 32 vCPUs (AMD EPYC).", "Together these used 70 vCPU-minutes."]}}